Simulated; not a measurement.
{"material": "amorphous SiO₂/largely crystalline HfO₂ with an oxide layer of 75% Dy and 25% Ge", "family": "dipole layers between amorphous silica and largely crystalline hafnia", "design": {"dopant": "Ge", "codopant": "Dy", "share": 75}, "added_cations_1e14_per_cm2": {"Dy": 5.44, "Ge": 1.81}, "method": "Learned potentials made this structure. NEP89 quenched the two films, and PET-MAD relaxed them, and then, with every mass set to 25 u, melted the middle of the stack at 5000 K, held it at 3200 K for 4.5 ps, cooled it to 1400 K in 9 ps and then to 100 K, and relaxed it. r²SCAN in our DFT code at 500 eV (PAW, Γ point, dipole correction) then relaxed it for up to 12 steps, towards 0.12 eV/Å. Atoms tagged 0 stayed where the potentials put them, and those tagged 2 moved as one body. The undoped stacks' and crystalline oxides' values were calculated beforehand in our DFT code, with the same PAW files. A threshold shift is the vacuum step of a blank, which is the same stack with a layer of HfO₂, less this stack's. The learned potential is poor for open 4f shells, so it melted Y in place of Dy, and only the DFT relaxation tells the two apart. There Dy is trivalent, with its 4f electrons held in the core, so their levels are left out of the gap.", "check_against_measurements": "This method missed its check: for six elements, differences between mean shifts were 0.32 V off, where 0.25 was allowed and predicting no change gives 0.44. That supports a large change's direction, and not its size. The other quantities are unchecked. Measured with Dy alone, in other stacks: about −0.25 V from a 1 nm cap, of which an unknown share reached the interface (Van Elshocht et al., Journal of Vacuum Science and Technology B 27, 209, 2009). No measured shift was compared for Ge.", "limits": "There is no silicon channel, gate metal or fixed charge, and the layer was put at the interface by hand. The potentials have no explicit long-range electrostatics. PET-MAD's energies favour large dipoles more than r²SCAN's do, so it probably exaggerates differences between layers. The slab's free faces can set its gap. The melt's height is fixed by an assumed volume for each oxide, which the added thickness mostly repeats.", "note": "This is one small glass. Its step scatters from glass to glass by 0.6 to 1.2 V, depending on the layer, so only the mean of many is a prediction. A state's shares are as our DFT code divides it among the atoms, and another division would give other shares.", "caution": "Some of these results are doubtful; see the notes after them.", "zero_of_the_shifts": "The blank only adds HfO₂ to HfO₂, which should shift nothing, yet its vacuum step lies 0.26 ± 0.05 V from that of the stack with no layer, for an unknown cause. So the zero of these shifts is unsure by about that much, and those from the blank were mostly more negative than the measured ones.", "threshold_shift_of_all_cells_V": {"mean": -0.312, "standard_error": 0.073, "cells": 125, "mean_from_the_stack_with_no_layer": -0.043}, "left_out_of_the_mean_because": "the gap was under 0.2 eV", "r2SCAN": {"vacuum_step_hafnia_less_silica_eV": -1.721, "slab_gap_eV": 0.029, "highest_filled_state_shares": {"Si": 0.01, "O": 0.95, "Hf": 0.01, "Ge": 0.0, "Dy": 0.03}, "lowest_empty_state_shares": {"Si": 0.04, "O": 0.93, "Hf": 0.0, "Ge": 0.02, "Dy": 0.01}, "threshold_shift_V": -0.362, "largest_force_left_eV_per_angstrom": 0.074, "dopants": {"Dy": {"effective_coordination_number": 4.88, "oxygen_bond_angstrom": 2.251, "share_of_its_oxygens_on_Si": 0.5, "share_of_its_oxygens_on_Hf": 0.54}, "Ge": {"effective_coordination_number": 3.91, "oxygen_bond_angstrom": 1.805, "share_of_its_oxygens_on_Si": 0.38, "share_of_its_oxygens_on_Hf": 0.62}}, "Si_O_Si_bridges": 37, "oxygens_on_one_Si": 21, "O_O_bonds": 0}, "structure_from_the_learned_potentials": {"cell_angstrom": [10.5, 10.5, 29.0], "elements": "Si Si Si O O Si O Si O O O O O Si O Si O Si O O O Si O O Si O O O O O Si Si Si O Si Si O Si O O O O Si O Si O O O O O Si Si O O O Si Si O O O Si O O Si O O O O O O O O Hf O O O Hf O O O O O O O O O O O Hf Hf O O O O Hf O Hf Hf Hf Hf Hf O O O O Hf O Hf O Hf Hf O O O O Hf O O Hf O Hf Hf Hf O O Hf Hf O Hf Hf O O O O Hf O O O O O O O O O O Ge O O O Dy O O Dy O Dy O O Dy Ge O O Dy Dy O O", "tags": "100000100111101010100010000011111100110000011010001111111110111101101000122212212212222111111221112121211212122211211122211221112212212111221221111111111111111111111", "positions_angstrom": [[3.872, 1.336, 11.828], [4.351, 6.326, 8.688], [2.448, 8.462, 7.839], [2.838, 4.144, 5.999], [7.627, 9.33, 5.141], [5.653, 1.527, 7.588], [4.961, 0.902, 8.867], [7.677, 0.293, 5.836], [6.146, 0.677, 6.269], [9.94, 6.148, 17.656], [7.982, 7.124, 15.044], [4.036, 6.19, 10.243], [2.562, 1.526, 12.77], [7.079, 5.138, 5.941], [6.671, 9.893, 10.748], [1.261, 4.443, 6.249], [1.972, 3.723, 10.433], [0.442, 7.311, 6.19], [3.301, 0.413, 10.647], [1.574, 8.473, 6.456], [0.241, 3.421, 5.448], [9.214, 2.897, 5.764], [2.832, 2.245, 15.194], [8.537, 1.519, 5.105], [8.112, 7.9, 5.771], [5.745, 7.101, 8.53], [7.882, 7.853, 7.392], [10.353, 6.924, 7.64], [7.61, 4.214, 11.571], [8.056, 1.169, 12.063], [0.407, 7.257, 9.132], [8.174, 0.095, 10.889], [9.116, 4.665, 11.421], [1.198, 6.052, 9.814], [7.291, 6.694, 8.381], [4.309, 4.074, 6.677], [5.195, 0.59, 12.555], [5.801, 9.568, 12.102], [3.362, 9.729, 8.187], [4.557, 2.524, 6.99], [8.149, 4.062, 5.38], [8.451, 0.153, 7.253], [8.473, 1.536, 8.122], [9.116, 9.264, 11.208], [3.358, 0.614, 9.03], [7.405, 5.312, 7.533], [1.376, 8.524, 9.069], [3.285, 7.091, 7.753], [7.002, 2.208, 8.192], [9.685, 7.836, 5.337], [1.854, 1.35, 14.204], [9.715, 3.118, 14.018], [7.896, 6.728, 9.866], [5.492, 2.643, 15.36], [8.284, 1.137, 16.839], [6.868, 8.217, 14.576], [4.209, 1.637, 15.787], [8.782, 0.929, 9.605], [5.874, 9.968, 18.129], [4.376, 4.826, 8.112], [5.219, 4.375, 15.295], [1.849, 10.34, 14.704], [2.236, 1.593, 8.489], [0.923, 4.452, 9.496], [0.984, 4.418, 7.868], [9.851, 4.304, 10.019], [9.997, 3.912, 12.624], [9.368, 2.627, 7.362], [6.954, 8.96, 13.139], [7.318, 6.586, 5.207], [1.026, 5.926, 5.611], [5.529, 4.662, 5.752], [10.321, 10.056, 19.632], [3.821, 6.408, 22.073], [6.308, 1.162, 23.832], [3.821, 9.908, 22.074], [0.31, 4.302, 16.971], [6.351, 6.409, 21.875], [1.104, 6.404, 21.896], [3.075, 2.621, 19.533], [6.308, 4.66, 23.829], [3.509, 1.155, 23.893], [8.731, 3.977, 17.421], [8.748, 8.156, 23.895], [1.063, 4.655, 23.852], [6.308, 8.165, 23.825], [9.078, 2.902, 22.08], [10.006, 4.334, 15.081], [7.933, 9.786, 17.45], [4.853, 8.943, 16.511], [6.374, 2.933, 18.209], [10.039, 4.5, 20.216], [4.088, 1.868, 17.401], [6.35, 9.915, 21.871], [2.36, 6.406, 23.476], [7.985, 10.11, 19.556], [3.01, 6.284, 17.223], [0.429, 6.362, 19.406], [10.196, 1.153, 22.375], [4.496, 3.669, 18.581], [7.601, 9.907, 23.46], [1.729, 7.404, 18.316], [1.105, 9.907, 21.894], [6.676, 4.815, 15.902], [1.513, 4.733, 18.663], [2.36, 2.904, 23.475], [3.863, 5.568, 18.983], [10.193, 4.653, 22.378], [5.365, 8.36, 20.235], [7.601, 6.406, 23.462], [2.36, 9.906, 23.476], [9.078, 9.904, 22.078], [10.252, 8.125, 20.252], [1.615, 0.488, 19.411], [6.353, 2.905, 21.872], [1.029, 2.779, 19.612], [7.773, 7.831, 17.792], [5.095, 0.778, 20.2], [7.601, 2.903, 23.461], [3.508, 8.156, 23.892], [4.939, 4.658, 22.356], [3.507, 0.605, 18.874], [5.611, 6.493, 19.431], [1.105, 2.9, 21.893], [3.824, 2.907, 22.076], [8.025, 6.146, 16.913], [7.491, 2.801, 16.419], [7.268, 5.613, 18.82], [4.938, 8.159, 22.354], [4.941, 1.158, 22.355], [0.834, 7.932, 14.58], [1.064, 8.157, 23.852], [8.747, 4.653, 23.893], [5.303, 7.776, 14.776], [10.194, 8.156, 22.377], [5.525, 4.48, 20.24], [9.974, 1.453, 20.269], [10.024, 9.664, 17.728], [1.065, 1.157, 23.852], [8.751, 1.152, 23.894], [1.664, 5.429, 15.991], [9.078, 6.405, 22.083], [3.507, 4.657, 23.89], [5.04, 7.205, 17.622], [3.138, 7.834, 15.923], [6.262, 9.918, 19.939], [2.341, 6.159, 12.958], [4.506, 8.652, 12.133], [6.898, 9.378, 15.756], [1.27, 9.038, 16.347], [4.872, 4.645, 13.789], [4.566, 2.773, 11.575], [0.43, 6.068, 13.868], [4.575, 0.156, 15.401], [7.707, 3.718, 19.776], [9.447, 6.282, 11.912], [8.179, 2.72, 14.376], [3.468, 4.771, 11.645], [9.228, 7.609, 10.638], [0.349, 1.986, 14.22], [0.598, 2.506, 17.734], [3.153, 8.014, 13.662], [6.621, 2.626, 12.596], [3.2, 9.729, 17.551], [4.23, 4.552, 16.614]]}, "structure_after_r2SCAN": {"cell_angstrom": [10.5, 10.5, 29.0], "elements": "Si Si Si O O Si O Si O O O O O Si O Si O Si O O O Si O O Si O O O O O Si Si Si O Si Si O Si O O O O Si O Si O O O O O Si Si O O O Si Si O O O Si O O Si O O O O O O O O Hf O O O Hf O O O O O O O O O O O Hf Hf O O O O Hf O Hf Hf Hf Hf Hf O O O O Hf O Hf O Hf Hf O O O O Hf O O Hf O Hf Hf Hf O O Hf Hf O Hf Hf O O O O Hf O O O O O O O O O O Ge O O O Dy O O Dy O Dy O O Dy Ge O O Dy Dy O O", "tags": "100000100111101010100010000011111100110000011010001111111110111101101000122212212212222111111221112121211212122211211122211221112212212111221221111111111111111111111", "positions_angstrom": [[3.85, 1.39, 11.852], [4.351, 6.326, 8.688], [2.448, 8.462, 7.839], [2.838, 4.144, 5.999], [7.627, 9.33, 5.141], [5.653, 1.527, 7.588], [4.981, 0.886, 8.873], [7.677, 0.293, 5.836], [6.146, 0.677, 6.269], [9.697, 6.286, 17.653], [7.756, 7.158, 15.027], [4.012, 6.212, 10.245], [2.537, 1.552, 12.775], [7.079, 5.138, 5.941], [6.641, 9.888, 10.701], [1.261, 4.443, 6.249], [1.966, 3.673, 10.396], [0.442, 7.311, 6.19], [3.284, 0.456, 10.661], [1.574, 8.473, 6.456], [0.241, 3.421, 5.448], [9.214, 2.897, 5.764], [2.493, 2.125, 15.236], [8.537, 1.519, 5.105], [8.112, 7.9, 5.771], [5.745, 7.101, 8.53], [7.882, 7.853, 7.392], [10.353, 6.924, 7.64], [7.553, 4.193, 11.495], [8.043, 1.122, 12.059], [0.42, 7.23, 9.136], [8.153, 0.066, 10.866], [9.07, 4.614, 11.395], [1.187, 6.004, 9.837], [7.291, 6.694, 8.381], [4.309, 4.074, 6.677], [5.188, 0.623, 12.503], [5.737, 9.582, 12.041], [3.362, 9.729, 8.187], [4.557, 2.524, 6.99], [8.149, 4.062, 5.38], [8.451, 0.153, 7.253], [8.473, 1.536, 8.122], [9.083, 9.221, 11.195], [3.399, 0.594, 9.055], [7.405, 5.312, 7.533], [1.397, 8.491, 9.086], [3.285, 7.091, 7.753], [7.002, 2.208, 8.192], [9.685, 7.836, 5.337], [1.699, 1.214, 14.108], [9.659, 2.985, 13.952], [7.875, 6.734, 9.868], [5.193, 2.789, 15.246], [7.978, 1.259, 16.74], [6.685, 8.28, 14.55], [3.98, 1.717, 15.755], [8.781, 0.914, 9.603], [5.678, 10.099, 18.08], [4.376, 4.826, 8.112], [4.91, 4.513, 15.256], [1.8, 10.158, 14.482], [2.282, 1.653, 8.595], [0.89, 4.416, 9.478], [0.984, 4.418, 7.868], [9.83, 4.267, 9.995], [9.924, 3.834, 12.576], [9.368, 2.627, 7.362], [6.849, 8.947, 13.082], [7.318, 6.586, 5.207], [1.026, 5.926, 5.611], [5.529, 4.662, 5.752], [10.113, 10.221, 19.608], [3.639, 6.574, 22.031], [6.126, 1.328, 23.79], [3.639, 10.074, 22.033], [0.076, 4.442, 16.949], [6.168, 6.575, 21.833], [0.921, 6.57, 21.854], [2.872, 2.757, 19.466], [6.125, 4.826, 23.788], [3.326, 1.32, 23.851], [8.524, 4.184, 17.102], [8.566, 8.322, 23.854], [0.88, 4.821, 23.81], [6.126, 8.331, 23.783], [8.895, 3.067, 22.039], [10.238, 4.084, 14.986], [7.752, 9.909, 17.414], [4.672, 9.066, 16.483], [6.208, 3.094, 18.188], [9.851, 4.652, 20.161], [3.933, 1.992, 17.36], [6.168, 10.081, 21.829], [2.178, 6.572, 23.434], [7.79, 10.304, 19.502], [2.814, 6.415, 17.228], [0.205, 6.524, 19.368], [10.013, 1.319, 22.334], [4.305, 3.807, 18.558], [7.419, 10.072, 23.418], [1.506, 7.577, 18.248], [0.922, 10.072, 21.853], [6.365, 4.946, 15.842], [1.326, 4.904, 18.601], [2.177, 3.07, 23.433], [3.683, 5.709, 18.97], [10.01, 4.819, 22.336], [5.185, 8.515, 20.188], [7.418, 6.572, 23.42], [2.177, 10.072, 23.434], [8.895, 10.07, 22.037], [10.056, 8.285, 20.207], [1.416, 0.61, 19.349], [6.17, 3.07, 21.831], [0.826, 2.959, 19.6], [7.512, 7.959, 17.814], [4.907, 0.95, 20.15], [7.418, 3.069, 23.42], [3.326, 8.322, 23.85], [4.757, 4.824, 22.314], [3.305, 0.743, 18.836], [5.447, 6.637, 19.402], [0.923, 3.066, 21.852], [3.641, 3.073, 22.035], [7.763, 6.269, 16.916], [7.214, 2.932, 16.345], [7.074, 5.682, 18.806], [4.756, 8.325, 22.312], [4.758, 1.324, 22.314], [0.545, 7.933, 14.677], [0.882, 8.323, 23.811], [8.564, 4.819, 23.852], [5.101, 7.906, 14.719], [10.011, 8.322, 22.336], [5.324, 4.623, 20.216], [9.787, 1.622, 20.239], [9.822, 9.81, 17.695], [0.882, 1.323, 23.811], [8.568, 1.318, 23.852], [1.405, 5.676, 15.96], [8.896, 6.571, 22.042], [3.325, 4.823, 23.849], [4.848, 7.316, 17.583], [2.958, 7.941, 15.897], [6.068, 10.077, 19.891], [2.174, 6.307, 12.874], [4.398, 8.72, 12.048], [6.737, 9.45, 15.706], [1.097, 9.108, 16.404], [4.484, 4.871, 13.789], [4.516, 2.842, 11.63], [0.354, 6.018, 13.879], [4.433, 0.269, 15.331], [7.44, 3.808, 19.864], [9.408, 6.223, 11.9], [8.076, 2.819, 14.331], [3.385, 4.847, 11.705], [9.216, 7.562, 10.656], [0.145, 1.7, 14.008], [0.302, 2.667, 17.757], [3.01, 8.162, 13.648], [6.625, 2.595, 12.551], [3.007, 9.901, 17.462], [3.929, 4.648, 16.584]]}, "notes_on_the_results": {"known_limit": "Where our DFT code holds a lanthanide's 4f shell in the core, it uses pslibrary's PAW files with an added f projector. That projector was set by agreement with VASP, so a repeat in VASP isn't wholly independent. "}, "run_times": ["melt and quench of 2 cells with the learned potential PET-MAD, 64 runs (165 atoms): 2,456 to 5,057 s each on 4 vCPUs (AMD EPYC, Intel Xeon).", "r²SCAN relaxation in our DFT code, 128 runs (165 atoms): 150 to 1,393 s each on 16 vCPUs (AMD EPYC, Intel Xeon).", "HSE06 single point in our DFT code, 3 runs (165 atoms): 461 to 1,679 s each on 16 vCPUs (AMD EPYC, Intel Xeon)."]}